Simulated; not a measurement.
{"formula": "CdMn2Cl6", "space_group": "P-31m", "property": "magnetic ground state among collinear orders", "method": {"name": "r²SCAN+U+rVV10 (U = 1.7 eV on Mn)", "program": "dft", "known_error": "On oxides and halides with a U in our tests, it told rightly whether a magnet has a net moment or is an antiferromagnet in 158 of 184, missed measured ordered moments by 0.3 μB on average, and gave an order to 10 of 11 that really have none. Its competing phases and elements may have used any of our builds. Put on one zero, their energies agreed within 0.13 meV per atom in nine of ten, but about one magnetic run in fifty ended in another state."}, "notes": ["The moments are spins alone, and a site's is that within a sphere whose radius is about 0.4 of its atom's shortest bond.", "In our tests on five chlorides and bromides, the gap in r²SCAN with a U was up to 1.5 eV too narrow."], "caution": "Some of these results are doubtful; see the notes after them.", "structure": {"cell": {"a": 6.473, "c": 5.822}, "sites": [["Cd", "1a", 0, 0, 0], ["Mn", "2c", "1/3", "2/3", 0], ["Cl", "6k", 0.3431, 0, 0.2418]], "relaxed_in": "r²SCAN+U+rVV10 (U = 1.7 eV on Mn)", "starting_structure": "a calculated one, made by putting other elements into a structure from the Materials Project or the Crystallography Open Database and relaxing it with the learned potential PET-OMat"}, "values": {"magnetic_order": "antiferromagnetic", "kind_of_order_is_decided_in_this_method": false, "net_moment_μB_per_formula_unit": 0.0, "site_moments_μB": {"Mn": [4.51, -4.51], "Cl": [0.05, -0.05]}, "list_of_orders": [{"order": "the ground state's order (spins opposed in none of the Mn–Mn pairs at 3.74 Å and all at 5.82 Å)", "energy_meV_per_magnetic_atom": -0.4}, {"order": "parallel spins", "energy_meV_per_magnetic_atom": 0}, {"order": "spins opposed in 1/3 of the Mn–Mn pairs at 3.74 Å and none at 5.82 Å", "energy_meV_per_magnetic_atom": 0.6}, {"order": "spins opposed in 1/3 of the Mn–Mn pairs at 3.74 Å and all at 5.82 Å", "energy_meV_per_magnetic_atom": 0.7}, {"order": "spins opposed in all of the Mn–Mn pairs at 3.74 Å and all at 5.82 Å", "energy_meV_per_magnetic_atom": 3.1}]}, "ground_state": {"method": "r²SCAN+U+rVV10", "program": "dft", "energy_above_hull_meV_per_atom": 4}, "notes_on_the_results": {"notes": ["By their coarse meshes of k-points, the list's energies can be several meV off.", "The magnetic order is undecided, since the lowest states are too close to rank with confidence. One of them has a net moment of 10.0 μB per formula unit, and the values are for another. Spins are parallel out to 3.74 Å, and opposed in all of the Mn–Mn pairs at 5.82 Å and in none at 6.47 Å. The spins form alternating (001) layers, 5.8 Å apart.", "This is the lowest state found from nine collinear starts. The list's distances and energies, per Mn, are from rougher runs with fewer k-points, on the structure relaxed from parallel spins. With the full k-points, and relaxed only where that promised a gain, this state lies 0.4 meV per Mn below parallel spins. Relaxing this order promised next to no gain, so its structure is the one to which the parallel start relaxed. The gap depends on the order: in r²SCAN+U+rVV10 and on the same k-points, another state, with a net moment of 10.0 μB per formula unit, has a gap that is 0.12 eV narrower. The list leaves out further states, from +2.2 up."]}}